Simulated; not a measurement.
{"formula": "Gd2MoO6", "space_group": "I4_1/acd", "property": "dielectric response", "method": {"name": "r²SCAN finite displacements for the vibrations and the Born charges, by forces and Berry phases, and HSE06 perturbation theory for the electronic permittivity, at 0 K, in its magnetic order", "program": "dft", "known_error": "In our tests of this method on magnetic insulators in which HSE06 gave a value, most of them with a U, the electronic permittivity was typically 5% from the measured one (12 crystals, whose mean errors reached 10%), and the static one typically 7% (15, many measured at room temperature, whose mean errors reached 21%)."}, "notes": ["Perturbation theory here doesn't take r²SCAN with spin, so the electronic permittivity is HSE06's, on the same structure.", "The indices and the reflectance, at normal incidence, hold well below the gap and above the vibrations, and the polarisability is by Clausius and Mossotti's relation. A single permittivity is a mean over directions, and the single index and the reflectance follow from the mean electronic permittivity. The principal indices are listed lowest first, and the birefringence is their spread.", "Tensors have x along a and y in the plane of a and b, and a Born tensor is that of the atom at its site's listed position, with a row for each direction of the field. An element's sites are numbered in the structure's order.", "The listed frequencies are harmonic, at Γ and transverse, with each degenerate set given once. Stability away from Γ wasn't calculated.", "The remaining notes are on the crystal's structure and ground state.", "The gap in r²SCAN is typically 20 to 30% too narrow, by our tests.", "r²SCAN can choose the wrong magnetic order, or give one to a crystal that really has none."], "values": {"static_permittivity": 15.4, "electronic_permittivity": 4.12, "ionic_permittivity": 11.3, "refractive_index": 2.03, "principal_refractive_indices": [2.029, 2.031, 2.031], "birefringence": 0.002, "reflectance_below_the_gap": 0.116, "electronic_polarisability_Å3_per_formula_unit": 14.6, "static_permittivity_tensor": [[16.8, 0, 0], [0, 16.8, 0], [0, 0, 12.8]], "electronic_permittivity_tensor": [[4.13, 0, 0], [0, 4.13, 0], [0, 0, 4.12]], "born_charges_e": [{"site": "Gd", "mean": 4.16, "tensor": [[4.2, 0.35, 0], [-0.54, 4.17, 0], [0, 0, 4.11]]}, {"site": "Mo", "mean": 5.0, "tensor": [[5.21, 0.01, 0], [-0.01, 5.21, 0], [0, 0, 4.57]]}, {"site": "O1", "mean": -2.64, "tensor": [[-2.81, 0, 0], [0, -2.81, 0.23], [0, 0.13, -2.3]]}, {"site": "O2", "mean": -2.01, "tensor": [[-1.97, 0.62, 0.8], [0.61, -2.01, -0.83], [0.82, -0.86, -2.05]]}], "infrared_active_frequencies_cm-1": [36, 71, 85, 106, 133, 152, 195, 236, 247, 285, 300, 302, 330, 349, 362, 407, 475, 751, 793, 851], "permittivity_that_each_adds": [0.02, 0.03, 3.59, 0.01, 0.38, 1.82, 0.0, 0.0, 0.01, 0.19, 0.01, 1.53, 1.3, 0.21, 0.79, 0.04, 0.66, 0.53, 0.0, 0.18], "other_optical_frequencies_cm-1": [62, 63, 104, 106, 120, 122, 130, 131, 131, 131, 132, 132, 132, 136, 189, 197, 199, 202, 219, 237, 249, 294, 295, 295, 299, 305, 306, 312, 327, 335, 345, 349, 370, 396, 397, 401, 443, 443, 455, 457, 501, 503, 565, 589, 589, 591, 592, 741, 742, 751, 793, 854, 855, 879, 880, 915], "highest_polar_longitudinal_frequency_cm-1": 921}, "structure": {"origin_choice": 2, "cell": {"a": 5.548, "c": 31.24}, "sites": [["Gd", "16d", 0, 0.25, 0.0373], ["Mo", "8a", 0, 0.25, 0.375], ["O", "16e", 0.2427, 0, 0.25], ["O", "32g", 0.1722, 0.0741, 0.8382]], "relaxed_in": "r²SCAN", "starting_structure": "a guess, made by putting other elements into another crystal's structure, and relaxing or resizing it with learned potentials"}, "ground_state": {"method": "r²SCAN", "program": "dft", "energy_above_hull_meV_per_atom": 9, "magnetic_order": "antiferromagnetic"}, "notes_on_the_results": {"notes": ["Of the 11.3 that the ions add to the mean permittivity, 3.59 comes from the vibration at 85 cm⁻¹ (kinetic energy 38% O, 34% Mo and 28% Gd), 1.82 from that at 152 cm⁻¹ (38% Mo, 34% Gd and 28% O) and 1.53 from that at 302 cm⁻¹ (93% O). The polar vibrations' mean frequency, weighted by what each adds and taken over inverse squares, is 133 cm⁻¹.", "The lowest optical vibration's kinetic energy is 68% Gd, 18% Mo and 15% O, and the highest one's 76% O and 24% Mo.", "The structure's symmetry forbids piezoelectricity.", "A comparison in PBEsol, with a U of 4.38 eV on Mo, on the crystal relaxed again, gave no result. One of its runs stopped before its end. That relaxation, and any run in PBEsol with phonons or Berry phases, count in this record's times, but not in its values.", "The remaining notes are on the crystal's structure and ground state.", "The crystal lies 9 meV per atom above another structure of this formula, one from the Materials Project in space group C2/c."]}, "run_times": {"this_property": ["r²SCAN finite-difference Γ-point phonons with their ground state (36 atoms, 49 k-points, spin-polarised): 35 min on 16 vCPUs (AMD EPYC).", "r²SCAN single point with Berry-phase polarisation, 15 runs (36 atoms, 6×6×6 k-mesh, spin-polarised): 9.4 to 37 min each on 16 vCPUs (AMD EPYC), summing to 6.1 h.", "HSE06 single point (36 atoms, 25 k-points, spin-polarised): 2.7 min on 16 vCPUs (AMD EPYC).", "HSE06 DFPT permittivity and Born charges with their ground state (36 atoms, 25 k-points, spin-polarised): 44 min on 32 vCPUs (AMD EPYC).", "PBEsol+U single point (36 atoms, 25 k-points, spin-polarised): 50 s on 4 vCPUs (AMD EPYC).", "PBEsol+U single point (36 atoms, 100 k-points, spin-polarised): 42 s on 16 vCPUs (AMD EPYC).", "PBEsol+U relaxation (36 atoms, 25 k-points, spin-polarised, 6 steps): 31 s on 16 vCPUs (AMD EPYC).", "PBEsol+U single point with band energies, 2 runs (36 atoms, 100 k-points, spin-polarised): 66 s (bands at 17 k-points) and 77 s (bands at 30 k-points) on 16 vCPUs (AMD EPYC).", "PBEsol+U DFPT Γ-point phonons, permittivity and Born charges with their ground state, unfinished (36 atoms, 49 k-points, spin-polarised): 75 min on 16 vCPUs (AMD EPYC).", "Together these used 152 vCPU-hours."]}}